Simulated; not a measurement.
{"pair": "Pd–W", "atomic_numbers": [46, 74], "series": ["Short-range repulsion between Pd and another atom", "Short-range repulsion between W and another atom"], "about": "The energy of two neutral atoms as they're pushed together, over that of the separate atoms in the same method. It sets how an ion scatters and slows in plasma etching, sputtering and implantation. Each value is that of the lowest electronic state found with the nuclei at rest. A real collision can be too fast to stay in that state, and can eject electrons, and in a solid the neighbours change the last few eV.", "method": "All-electron calculations in PySCF, spin-unrestricted, with scalar relativity (spin-free X2C), Gaussian nuclei, density fitting and no spin–orbit coupling. The basis is Dyall's uncontracted all-electron triple-zeta one, to which we added even-tempered diffuse functions, and d and f functions in its gaps. It has no counterpoise correction. Of the functionals, r²SCAN is the main one, and only ωB97M-V has a term for dispersion.", "search": "At each distance r²SCAN searched the spins and the numbers of filled σ, π, δ and φ orbitals, in the like double-zeta basis, with real orbitals and the symmetry C2v. It moved one electron at a time, tried the neighbouring distances' configurations and orbitals, and tried opposite spins on the two atoms. The other methods ranked up to twelve of its configurations within 2 eV of its lowest, in that basis. Its own lowest few and each of theirs were then run in the triple-zeta basis, where each method gives its lowest. They all start from r²SCAN's orbitals, so they can miss a state that it puts higher or lacks, as where Hartree–Fock would part the two spins further, or slide into another of the same symmetry. No solution's stability was tested, so one may be a saddle point, and too high. For each free atom, up to eight within 2 eV were run in every method. A d-block atom was also run from every high-spin filling of its s and d orbitals, and of their hybrids. Under about 100 eV, Hartree–Fock then made a like search of its own for the pair, and gives the lower of its two results. MP2 and CCSD(T) weren't run on that search's states.", "correlated_methods": "CCSD(T) is unrestricted MP2 in the triple-zeta basis, plus the difference between CCSD(T) and MP2 in the double-zeta one, without its highest empty orbitals. For the pair it's the lowest over the configurations that are lowest in r²SCAN, ωB97M-V or MP2. A run with an amplitude over 0.6 has broken down, and isn't counted, for the pair or for an atom. CCSD(T) also needs the same Hartree–Fock determinant in both bases. So under 100 eV it isn't given where a jump in the difference between their MP2 correlation energies suggests otherwise, as at about 0.2% of points. MP2 and CCSD(T) correlate the outer 46 of the 120 electrons, and are given only at distances where a gap still lies between those and the rest. In MP2 tests of four heavy pairs that freeze shallow shells, that raised the repulsion by up to 4% at 20 to 110 eV, and by up to 16% at a few eV.", "formulas": "ZBL, Kr–C and Molière aren't calculations of this pair. They're the general screened Coulomb formulas that simulators of sputtering and implantation use, with the last two on Firsov's screening length, as in SDTrimSP's manual (Mutzke et al., report IPP 2019-02).", "numerical_checks": "A sample of 89 pairs was searched again, about twice as widely. Atoms with open d shells are the hardest to search, and there is one such atom in 39 of those pairs, and two in 14. Of the sample's 1845 distances, the second search was over 0.05 eV lower at 5 (at worst by 0.08 eV, for Mg–La at 2.2 Å, or 4% of its energy of 2.11 eV), and the first at 4 (at worst by 0.12 eV, for Br–Zr at 2 Å, or 7.1% of its energy of -1.67 eV). At 24 test geometries of 12 pairs, a much finer grid, exact integrals on the same density, and dropping fewer nearly dependent functions each moved r²SCAN's repulsion by at most 0.004 eV, and at most 0.7%.", "lab_check": "This sort of pair hasn't been checked against measurements, which we have only for pairs of noble gases. Pairs of noble gases missed our check against 26 curves of 14 pairs, which were fitted to the scattering of fast beams between 1954 and 1974, and mostly come from one review (Leonas, Sov. Phys. Usp. 15, 266 (1973)). At the middles of those curves, from 0.4 to 78 eV, r²SCAN's closest approach is off by a mean 5.4% (the mark was 5%, the signed mean is +3.7% and the worst 13%), CCSD(T)'s by 5.4% and the ZBL formula's by 9.7%. In its changes between pairs, of a mean 0.61 Å, r²SCAN is off by 21% (the mark was a third), with the right sign in 219 of the 222 over 0.1 Å.", "doubts": ["All the methods lack spin–orbit coupling, which is strong in W. In rough tests of six pairs with W, Pt, Pb or Bi (smeared r²SCAN without spin, in the double-zeta basis), it raised the repulsion by 8 to 48% at 2 to 5 eV, and moved it by up to 5% near 35 eV, and by at most 0.6% over 200 eV. So the last few eV are probably too low, and the free atom's spin needn't be the real one's.", "Some of these results are doubtful; see the notes after them."], "free_atoms_in_r²SCAN": {"Pd": {"spin": 0, "highest_filled_level_eV": -4.03, "spin_in_other_methods": {"Hartree–Fock": 2}}, "W": {"spin": 6, "highest_filled_level_eV": -4.3}}, "energies_eV": [{"distance_Å": 0.4, "r²SCAN": 7666.3, "LDA": 7646.8, "PBE0": 7661.5, "ωB97M-V": 7666.2, "Hartree–Fock": 7672.6, "MP2": 7668.9, "CCSD(T)": 7669.8, "ZBL": 8397.9, "Kr–C": 7402.0, "Molière": 8914.7}, {"distance_Å": 0.45, "r²SCAN": 5303.5, "LDA": 5288.4, "PBE0": 5299.9, "ωB97M-V": 5303.5, "Hartree–Fock": 5306.7, "MP2": 5301.9, "CCSD(T)": 5303.2, "ZBL": 5925.5, "Kr–C": 5161.9, "Molière": 6461.5}, {"distance_Å": 0.5, "r²SCAN": 3740.8, "LDA": 3728.8, "PBE0": 3738.5, "ωB97M-V": 3741.4, "Hartree–Fock": 3743.6, "MP2": 3737.0, "CCSD(T)": 3738.9, "ZBL": 4277.1, "Kr–C": 3681.2, "Molière": 4754.6}, {"distance_Å": 0.6, "r²SCAN": 2009.3, "LDA": 2000.8, "PBE0": 2008.1, "ωB97M-V": 2010.3, "Hartree–Fock": 2012.0, "MP2": 2005.3, "CCSD(T)": 2007.4, "ZBL": 2348.9, "Kr–C": 1974.1, "Molière": 2658.7}, {"distance_Å": 0.7, "r²SCAN": 1146.4, "LDA": 1139.9, "PBE0": 1145.9, "ωB97M-V": 1147.8, "Hartree–Fock": 1150.1, "MP2": 1142.8, "CCSD(T)": 1145.2, "ZBL": 1360.0, "Kr–C": 1116.4, "Molière": 1532.2}, {"distance_Å": 0.8, "r²SCAN": 666.3, "LDA": 661.0, "PBE0": 666.1, "ωB97M-V": 667.5, "Hartree–Fock": 670.2, "MP2": 663.1, "CCSD(T)": 665.2, "ZBL": 819.1, "Kr–C": 655.7, "Molière": 902.0}, {"distance_Å": 0.9, "r²SCAN": 392.8, "LDA": 388.8, "PBE0": 392.9, "ωB97M-V": 393.9, "Hartree–Fock": 396.5, "MP2": 390.1, "CCSD(T)": 391.9, "ZBL": 509.1, "Kr–C": 395.7, "Molière": 539.5}, {"distance_Å": 1.0, "r²SCAN": 236.1, "LDA": 232.9, "PBE0": 236.3, "ωB97M-V": 237.1, "Hartree–Fock": 239.4, "MP2": 234.0, "CCSD(T)": 235.5, "ZBL": 325.0, "Kr–C": 243.6, "Molière": 326.7}, {"distance_Å": 1.1, "r²SCAN": 144.1, "LDA": 141.3, "PBE0": 144.4, "ωB97M-V": 145.0, "Hartree–Fock": 147.1, "MP2": 142.2, "CCSD(T)": 143.6, "ZBL": 212.3, "Kr–C": 152.2, "Molière": 199.9}, {"distance_Å": 1.2, "r²SCAN": 88.34, "LDA": 85.7, "PBE0": 88.64, "ωB97M-V": 89.13, "Hartree–Fock": 91.69, "MP2": 86.49, "CCSD(T)": 87.97, "ZBL": 141.7, "Kr–C": 96.15, "Molière": 123.3}, {"distance_Å": 1.3, "r²SCAN": 53.96, "LDA": 51.41, "PBE0": 54.33, "ωB97M-V": 54.73, "Hartree–Fock": 57.92, "MP2": 52.16, "CCSD(T)": 53.55, "ZBL": 96.32, "Kr–C": 61.29, "Molière": 76.59}, {"distance_Å": 1.4, "r²SCAN": 32.46, "LDA": 30.0, "PBE0": 32.88, "ωB97M-V": 33.26, "Hartree–Fock": 36.87, "MP2": 30.96, "CCSD(T)": 32.18, "ZBL": 66.63, "Kr–C": 39.35, "Molière": 47.86}, {"distance_Å": 1.5, "r²SCAN": 19.11, "LDA": 16.78, "PBE0": 19.61, "ωB97M-V": 19.94, "Hartree–Fock": 23.85, "MP2": 17.69, "CCSD(T)": 18.85, "ZBL": 46.82, "Kr–C": 25.41, "Molière": 30.06}, {"distance_Å": 1.6, "r²SCAN": 10.77, "LDA": 8.689, "PBE0": 11.44, "ωB97M-V": 11.77, "Hartree–Fock": 15.59, "MP2": 9.595, "CCSD(T)": 10.66, "ZBL": 33.36, "Kr–C": 16.49, "Molière": 18.96}, {"distance_Å": 1.8, "r²SCAN": 2.062, "LDA": 0.337, "PBE0": 2.801, "ωB97M-V": 3.211, "Hartree–Fock": 6.762, "MP2": 1.271, "CCSD(T)": 2.117, "ZBL": 17.55, "Kr–C": 7.03, "Molière": 7.634}, {"distance_Å": 2.0, "r²SCAN": -1.167, "LDA": -2.673, "PBE0": -0.467, "ωB97M-V": -0.139, "Hartree–Fock": 2.695, "MP2": -0.94, "ZBL": 9.599, "Kr–C": 3.036, "Molière": 3.111}, {"distance_Å": 2.2, "r²SCAN": -2.144, "LDA": -3.459, "PBE0": -1.595, "ωB97M-V": -1.355, "Hartree–Fock": 1.026, "MP2": -1.968, "CCSD(T)": -2.071, "ZBL": 5.404, "Kr–C": 1.324, "Molière": 1.281}], "closest_approach": {"about": "The turning point of a head-on collision with that energy in the centre-of-mass frame, by interpolating each method's energies.", "values": [{"energy_eV": 1, "distance_Å": {"r²SCAN": 1.846, "LDA": 1.773, "PBE0": 1.885, "ωB97M-V": 1.908, "MP2": 1.816, "CCSD(T)": 1.857, "ZBL": 2.828, "Kr–C": 2.268, "Molière": 2.256}, "formulas'_errors_in_%_of_r²SCAN's_distance": {"ZBL": 53.2, "Kr–C": 22.9, "Molière": 22.2}, "of_the_methods_but_Hartree–Fock": {"spread_in_%_of_r²SCAN's_distance": 7.3, "against_ZBL": "all stop the atoms closer together"}}, {"energy_eV": 3, "distance_Å": {"r²SCAN": 1.766, "LDA": 1.712, "PBE0": 1.792, "ωB97M-V": 1.808, "Hartree–Fock": 1.977, "MP2": 1.732, "CCSD(T)": 1.765, "ZBL": 2.413, "Kr–C": 2.003, "Molière": 2.008}, "formulas'_errors_in_%_of_r²SCAN's_distance": {"ZBL": 36.7, "Kr–C": 13.4, "Molière": 13.7}, "of_the_methods_but_Hartree–Fock": {"spread_in_%_of_r²SCAN's_distance": 5.5, "against_ZBL": "all stop the atoms closer together"}}, {"energy_eV": 10, "distance_Å": {"r²SCAN": 1.612, "LDA": 1.58, "PBE0": 1.623, "ωB97M-V": 1.629, "Hartree–Fock": 1.707, "MP2": 1.594, "CCSD(T)": 1.61, "ZBL": 1.986, "Kr–C": 1.717, "Molière": 1.74}, "formulas'_errors_in_%_of_r²SCAN's_distance": {"ZBL": 23.2, "Kr–C": 6.5, "Molière": 8.0}, "of_the_methods_but_Hartree–Fock": {"spread_in_%_of_r²SCAN's_distance": 3.0, "against_ZBL": "all stop the atoms closer together"}}, {"energy_eV": 30, "distance_Å": {"r²SCAN": 1.415, "LDA": 1.4, "PBE0": 1.418, "ωB97M-V": 1.42, "Hartree–Fock": 1.447, "MP2": 1.406, "CCSD(T)": 1.413, "ZBL": 1.632, "Kr–C": 1.462, "Molière": 1.5}, "formulas'_errors_in_%_of_r²SCAN's_distance": {"ZBL": 15.3, "Kr–C": 3.3, "Molière": 6.0}, "of_the_methods_but_Hartree–Fock": {"spread_in_%_of_r²SCAN's_distance": 1.4, "against_ZBL": "all stop the atoms closer together"}}, {"energy_eV": 100, "distance_Å": {"r²SCAN": 1.175, "LDA": 1.169, "PBE0": 1.175, "ωB97M-V": 1.176, "Hartree–Fock": 1.181, "MP2": 1.171, "CCSD(T)": 1.174, "ZBL": 1.29, "Kr–C": 1.191, "Molière": 1.244}, "formulas'_errors_in_%_of_r²SCAN's_distance": {"ZBL": 9.8, "Kr–C": 1.4, "Molière": 5.9}, "of_the_methods_but_Hartree–Fock": {"spread_in_%_of_r²SCAN's_distance": 0.6, "against_ZBL": "all stop the atoms closer together"}}, {"energy_eV": 300, "distance_Å": {"r²SCAN": 0.953, "LDA": 0.95, "PBE0": 0.953, "ωB97M-V": 0.953, "Hartree–Fock": 0.955, "MP2": 0.951, "CCSD(T)": 0.952, "ZBL": 1.018, "Kr–C": 0.957, "Molière": 1.017}, "formulas'_errors_in_%_of_r²SCAN's_distance": {"ZBL": 6.9, "Kr–C": 0.4, "Molière": 6.8}, "of_the_methods_but_Hartree–Fock": {"spread_in_%_of_r²SCAN's_distance": 0.3, "against_ZBL": "all stop the atoms closer together"}}, {"energy_eV": 1000, "distance_Å": {"r²SCAN": 0.725, "LDA": 0.724, "PBE0": 0.725, "ωB97M-V": 0.725, "Hartree–Fock": 0.726, "MP2": 0.724, "CCSD(T)": 0.725, "ZBL": 0.76, "Kr–C": 0.72, "Molière": 0.78}, "formulas'_errors_in_%_of_r²SCAN's_distance": {"ZBL": 4.8, "Kr–C": -0.7, "Molière": 7.6}, "of_the_methods_but_Hartree–Fock": {"spread_in_%_of_r²SCAN's_distance": 0.2, "against_ZBL": "all stop the atoms closer together"}}, {"energy_eV": 3000, "distance_Å": {"r²SCAN": 0.534, "LDA": 0.533, "PBE0": 0.534, "ωB97M-V": 0.534, "Hartree–Fock": 0.534, "MP2": 0.534, "CCSD(T)": 0.534, "ZBL": 0.558, "Kr–C": 0.532, "Molière": 0.579}, "formulas'_errors_in_%_of_r²SCAN's_distance": {"ZBL": 4.5, "Kr–C": -0.4, "Molière": 8.4}, "of_the_methods_but_Hartree–Fock": {"spread_in_%_of_r²SCAN's_distance": 0.1, "against_ZBL": "all stop the atoms closer together"}}]}, "momentum_transfer_cross_section": {"about": "The classical scattering integral of 1 − cos θ over the impact area, at that energy in the centre-of-mass frame, by our own quadrature. A calculated curve counts only where it's positive, so the pair's attraction is left out. The nuclear stopping is the energy that the moving atom loses to one at rest, integrated over the impact area, and so is that area times half its loss in a head-on collision. It's for the elements' mean masses, and leaves out electronic stopping.", "values": [{"energy_eV": 100, "area_Å²": {"r²SCAN": 4.9, "LDA": 4.85, "PBE0": 4.9, "ωB97M-V": 4.91, "MP2": 4.86, "CCSD(T)": 4.89, "ZBL": 6.0, "Kr–C": 5.04, "Molière": 5.42}, "formulas'_errors_in_%_of_r²SCAN's_area": {"ZBL": 22.6, "Kr–C": 2.9, "Molière": 10.7}, "nuclear_stopping": {"Pd on W": {"energy_in_the_laboratory_eV": 158, "eV_Å²": {"r²SCAN": 359.0, "ZBL": 440.0}}, "W on Pd": {"energy_in_the_laboratory_eV": 273, "eV_Å²": {"r²SCAN": 620.0, "ZBL": 761.0}}}}, {"energy_eV": 300, "area_Å²": {"r²SCAN": 3.3, "LDA": 3.28, "PBE0": 3.3, "ωB97M-V": 3.3, "MP2": 3.29, "CCSD(T)": 3.29, "ZBL": 3.81, "Kr–C": 3.33, "Molière": 3.71}, "formulas'_errors_in_%_of_r²SCAN's_area": {"ZBL": 15.5, "Kr–C": 1.1, "Molière": 12.7}, "nuclear_stopping": {"Pd on W": {"energy_in_the_laboratory_eV": 474, "eV_Å²": {"r²SCAN": 725.0, "ZBL": 837.0}}, "W on Pd": {"energy_in_the_laboratory_eV": 818, "eV_Å²": {"r²SCAN": 1250.0, "ZBL": 1450.0}}}}, {"energy_eV": 1000, "area_Å²": {"r²SCAN": 1.97, "LDA": 1.96, "PBE0": 1.97, "ωB97M-V": 1.97, "MP2": 1.97, "CCSD(T)": 1.97, "ZBL": 2.18, "Kr–C": 1.95, "Molière": 2.27}, "formulas'_errors_in_%_of_r²SCAN's_area": {"ZBL": 10.7, "Kr–C": -0.8, "Molière": 15.0}, "nuclear_stopping": {"Pd on W": {"energy_in_the_laboratory_eV": 1579, "eV_Å²": {"r²SCAN": 1440.0, "ZBL": 1600.0}}, "W on Pd": {"energy_in_the_laboratory_eV": 2727, "eV_Å²": {"r²SCAN": 2500.0, "ZBL": 2760.0}}}}, {"energy_eV": 3000, "area_Å²": {"r²SCAN": 1.12, "LDA": 1.12, "PBE0": 1.12, "ωB97M-V": 1.12, "MP2": 1.12, "CCSD(T)": 1.12, "ZBL": 1.22, "Kr–C": 1.1, "Molière": 1.31}, "formulas'_errors_in_%_of_r²SCAN's_area": {"ZBL": 9.0, "Kr–C": -1.3, "Molière": 17.1}, "nuclear_stopping": {"Pd on W": {"energy_in_the_laboratory_eV": 4737, "eV_Å²": {"r²SCAN": 2460.0, "ZBL": 2680.0}}, "W on Pd": {"energy_in_the_laboratory_eV": 8182, "eV_Å²": {"r²SCAN": 4250.0, "ZBL": 4630.0}}}}]}, "electronic_states": {"about": "In r²SCAN. The screening is the energy as a share of the bare nuclei's repulsion. The spin is the excess of electrons with one spin over those with the other, or 2S. Where S² is well over S(S + 1), the determinant mixes several spin states, and its spin needn't be the true ground state's. Other methods' spins are given where their lowest configuration's differs. A dipole is positive if the second atom's end is. The next configuration's energy is over the lowest's, and is given only where one that was run lies within 1 eV. It has to differ in its numbers of σ, π, δ or φ electrons, or of doubly filled orbitals.", "values": [{"distance_Å": 0.4, "screening": 0.0626, "electrons": "42 σ, 50 π, 24 δ, 4 φ", "spin": 4, "S²": 6.01, "highest_filled_level_eV": -4.6, "dipole_D": 0.39, "starts_tried": 22}, {"distance_Å": 0.45, "screening": 0.0487, "electrons": "43 σ, 50 π, 23 δ, 4 φ", "spin": 4, "S²": 6.01, "highest_filled_level_eV": -4.11, "dipole_D": 0.66, "next_configuration_eV": 0.39, "starts_tried": 31}, {"distance_Å": 0.5, "screening": 0.0382, "electrons": "43 σ, 50 π, 23 δ, 4 φ", "spin": 4, "S²": 6.01, "highest_filled_level_eV": -3.4, "dipole_D": 1.03, "next_configuration_eV": 0.57, "starts_tried": 32}, {"distance_Å": 0.6, "screening": 0.0246, "electrons": "44 σ, 50 π, 22 δ, 4 φ", "spin": 6, "S²": 12.0, "highest_filled_level_eV": -4.35, "dipole_D": 0.31, "next_configuration_eV": 0.83, "starts_tried": 20}, {"distance_Å": 0.7, "screening": 0.0164, "electrons": "44 σ, 50 π, 22 δ, 4 φ", "spin": 6, "S²": 12.0, "highest_filled_level_eV": -4.46, "dipole_D": -0.45, "next_configuration_eV": 0.35, "starts_tried": 22}, {"distance_Å": 0.8, "screening": 0.0109, "electrons": "44 σ, 50 π, 22 δ, 4 φ", "spin": 4, "S²": 6.18, "highest_filled_level_eV": -4.54, "dipole_D": 2.15, "spin_in_other_methods": {"Hartree–Fock": 6}, "next_configuration_eV": 0.28, "starts_tried": 23}, {"distance_Å": 0.9, "screening": 0.00721, "electrons": "44 σ, 50 π, 22 δ, 4 φ", "spin": 4, "S²": 6.1, "highest_filled_level_eV": -4.61, "dipole_D": 2.29, "spin_in_other_methods": {"Hartree–Fock": 6}, "next_configuration_eV": 0.59, "starts_tried": 23}, {"distance_Å": 1.0, "screening": 0.00482, "electrons": "44 σ, 50 π, 22 δ, 4 φ", "spin": 4, "S²": 6.1, "highest_filled_level_eV": -4.54, "dipole_D": 2.28, "spin_in_other_methods": {"Hartree–Fock": 6}, "next_configuration_eV": 0.38, "starts_tried": 20}, {"distance_Å": 1.1, "screening": 0.00323, "electrons": "44 σ, 50 π, 22 δ, 4 φ", "spin": 4, "S²": 6.11, "highest_filled_level_eV": -4.37, "dipole_D": 2.18, "spin_in_other_methods": {"Hartree–Fock": 6}, "next_configuration_eV": 0.05, "starts_tried": 20}, {"distance_Å": 1.2, "screening": 0.00216, "electrons": "45 σ, 49 π, 22 δ, 4 φ", "spin": 4, "S²": 6.01, "highest_filled_level_eV": -4.28, "dipole_D": 1.28, "spin_in_other_methods": {"Hartree–Fock": 6}, "next_configuration_eV": 0.27, "starts_tried": 20}, {"distance_Å": 1.3, "screening": 0.00143, "electrons": "45 σ, 49 π, 22 δ, 4 φ", "spin": 4, "S²": 6.01, "highest_filled_level_eV": -4.02, "dipole_D": 1.38, "spin_in_other_methods": {"LDA": 2, "Hartree–Fock": 6}, "next_configuration_eV": 0.03, "starts_tried": 22}, {"distance_Å": 1.4, "screening": 0.000927, "electrons": "45 σ, 48 π, 23 δ, 4 φ", "spin": 2, "S²": 2.01, "highest_filled_level_eV": -3.32, "dipole_D": 0.27, "spin_in_other_methods": {"Hartree–Fock": 4}, "next_configuration_eV": 0.18, "starts_tried": 22}, {"distance_Å": 1.5, "screening": 0.000585, "electrons": "45 σ, 48 π, 23 δ, 4 φ", "spin": 2, "S²": 2.01, "highest_filled_level_eV": -3.35, "dipole_D": 0.36, "spin_in_other_methods": {"Hartree–Fock": 4}, "next_configuration_eV": 0.18, "starts_tried": 26}, {"distance_Å": 1.6, "screening": 0.000352, "electrons": "45 σ, 49 π, 22 δ, 4 φ", "spin": 4, "S²": 6.03, "highest_filled_level_eV": -3.5, "dipole_D": 1.52, "spin_in_other_methods": {"LDA": 2, "ωB97M-V": 2, "MP2": 2, "CCSD(T)": 2}, "next_configuration_eV": 0.14, "starts_tried": 22}, {"distance_Å": 1.8, "screening": 7.57e-05, "electrons": "45 σ, 49 π, 22 δ, 4 φ", "spin": 4, "S²": 6.04, "highest_filled_level_eV": -3.93, "dipole_D": 1.34, "next_configuration_eV": 0.56, "starts_tried": 17}, {"distance_Å": 2.0, "screening": -4.76e-05, "electrons": "45 σ, 49 π, 22 δ, 4 φ", "spin": 4, "S²": 6.03, "highest_filled_level_eV": -4.12, "dipole_D": 1.1, "next_configuration_eV": 0.22, "starts_tried": 22}, {"distance_Å": 2.2, "screening": -9.62e-05, "electrons": "45 σ, 49 π, 22 δ, 4 φ", "spin": 4, "S²": 6.05, "highest_filled_level_eV": -4.2, "dipole_D": 0.82, "next_configuration_eV": 0.03, "starts_tried": 20}]}, "convergence_with_the_basis": [{"distance_Å": 0.5, "r²SCAN_eV": {"double_zeta": 3774.5, "triple_zeta": 3740.8, "quadruple_zeta": 3732.1}, "triple_over_quadruple_in_%": 0.2}, {"distance_Å": 1.0, "r²SCAN_eV": {"double_zeta": 241.7, "triple_zeta": 236.1, "quadruple_zeta": 234.2}, "triple_over_quadruple_in_%": 0.8}, {"distance_Å": 1.4, "r²SCAN_eV": {"double_zeta": 33.36, "triple_zeta": 32.46, "quadruple_zeta": 32.1}, "triple_over_quadruple_in_%": 1.1}, {"distance_Å": 1.8, "r²SCAN_eV": {"double_zeta": 2.271, "triple_zeta": 2.062, "quadruple_zeta": 2.003}, "triple_over_quadruple_in_%": 2.9}], "against_VASP": {"about": "How close VASP's PAW files can come. These are other runs than those above: r²SCAN without spin and with Fermi smearing of 0.3 eV, for the pair and its atoms, so that both codes treat spin and occupations alike. The values are free energies. VASP had its PBE-made files, a cubic box of 11 Å and the stated cutoff. Its error is against PySCF with all electrons, and includes those of its frozen cores, its overlapping spheres, its cutoff and its box, and that of PySCF's basis. The box's reached 3.5% in tests with Cs, at 3 eV. VASP's error is given as a percentage only where the all-electron repulsion is over 3 eV. A null is a run that didn't converge or finish, as VASP's may not where its spheres overlap far.", "values": [{"distance_Å": 1.1, "all_electrons_eV": 141.8, "VASP_eV": {"Pd and W at 400 eV": 39.49, "Pd_pv and W_sv at 400 eV": 157.5, "Pd_sv_GW and W_sv_GW at 900 eV": 155.6}, "error_in_%": {"Pd and W at 400 eV": -72.2, "Pd_pv and W_sv at 400 eV": 11.1, "Pd_sv_GW and W_sv_GW at 900 eV": 9.7}}, {"distance_Å": 1.2, "all_electrons_eV": 85.91, "VASP_eV": {"Pd and W at 400 eV": 23.78, "Pd_pv and W_sv at 400 eV": 95.57, "Pd_sv_GW and W_sv_GW at 900 eV": 93.83}, "error_in_%": {"Pd and W at 400 eV": -72.3, "Pd_pv and W_sv at 400 eV": 11.2, "Pd_sv_GW and W_sv_GW at 900 eV": 9.2}}, {"distance_Å": 1.3, "all_electrons_eV": 51.39, "VASP_eV": {"Pd and W at 400 eV": 15.18, "Pd_pv and W_sv at 400 eV": 57.43, "Pd_sv_GW and W_sv_GW at 900 eV": 55.32}, "error_in_%": {"Pd and W at 400 eV": -70.5, "Pd_pv and W_sv at 400 eV": 11.8, "Pd_sv_GW and W_sv_GW at 900 eV": 7.6}}, {"distance_Å": 1.4, "all_electrons_eV": 29.95, "VASP_eV": {"Pd and W at 400 eV": 10.25, "Pd_pv and W_sv at 400 eV": 33.96, "Pd_sv_GW and W_sv_GW at 900 eV": 31.73}, "error_in_%": {"Pd and W at 400 eV": -65.8, "Pd_pv and W_sv at 400 eV": 13.4, "Pd_sv_GW and W_sv_GW at 900 eV": 5.9}}, {"distance_Å": 1.5, "all_electrons_eV": 16.66, "VASP_eV": {"Pd and W at 400 eV": 6.377, "Pd_pv and W_sv at 400 eV": 19.46, "Pd_sv_GW and W_sv_GW at 900 eV": 17.45}, "error_in_%": {"Pd and W at 400 eV": -61.7, "Pd_pv and W_sv at 400 eV": 16.8, "Pd_sv_GW and W_sv_GW at 900 eV": 4.7}}, {"distance_Å": 1.6, "all_electrons_eV": 8.468, "VASP_eV": {"Pd and W at 400 eV": 3.08, "Pd_pv and W_sv at 400 eV": 10.42, "Pd_sv_GW and W_sv_GW at 900 eV": 8.83}, "error_in_%": {"Pd and W at 400 eV": -63.6, "Pd_pv and W_sv at 400 eV": 23.0, "Pd_sv_GW and W_sv_GW at 900 eV": 4.3}}, {"distance_Å": 1.8, "all_electrons_eV": 0.332, "VASP_eV": {"Pd and W at 400 eV": -1.204, "Pd_pv and W_sv at 400 eV": 1.116, "Pd_sv_GW and W_sv_GW at 900 eV": 0.406}}, {"distance_Å": 2.0, "all_electrons_eV": -2.637, "VASP_eV": {"Pd and W at 400 eV": -3.093, "Pd_pv and W_sv at 400 eV": -2.421, "Pd_sv_GW and W_sv_GW at 900 eV": -2.632}}, {"distance_Å": 2.2, "all_electrons_eV": -3.455, "VASP_eV": {"Pd and W at 400 eV": -3.601, "Pd_pv and W_sv at 400 eV": -3.408, "Pd_sv_GW and W_sv_GW at 900 eV": -3.458}}, {"distance_Å": 2.4, "all_electrons_eV": -3.348, "VASP_eV": {"Pd and W at 400 eV": -3.411, "Pd_pv and W_sv at 400 eV": -3.337, "Pd_sv_GW and W_sv_GW at 900 eV": -3.347}}]}, "notes_on_the_results": {"doubts": ["At 2.2 Å a coupled-cluster amplitude is over 0.25, so one determinant describes the pair poorly, and MP2 and CCSD(T) are less sure there."]}, "run_times": ["a free atom's levels in PySCF, in r²SCAN and then Hartree–Fock, to choose its frozen core, 2 runs (1 atoms): 4 to 18 s each on 16 vCPUs (AMD EPYC).", "all-electron runs of a free atom in PySCF: a search of its configurations in r²SCAN, and then LDA, PBE0, ωB97M-V, Hartree–Fock, MP2 and CCSD(T), 2 runs (1 atoms): 96 to 309 s each on 16 vCPUs (AMD EPYC).", "all-electron runs of the pair at each distance in PySCF: a search of its configurations in r²SCAN, and then LDA, PBE0, ωB97M-V, Hartree–Fock, MP2 and CCSD(T) (2 atoms): 17,713 s on 32 vCPUs (AMD EPYC).", "a search of the pair's configurations, in all-electron Hartree–Fock in PySCF (2 atoms): 5,807 s on 32 vCPUs (AMD EPYC).", "all-electron runs of a free atom in PySCF, from each high-spin filling of its s and d orbitals: r²SCAN, LDA, PBE0, ωB97M-V, Hartree–Fock, MP2 and CCSD(T), 2 runs (1 atoms): 70 to 292 s each on 16 vCPUs (AMD EPYC, Intel Xeon).", "all-electron r²SCAN single points without spin in PySCF, of the pair and its atoms (2 atoms): 699 s on 16 vCPUs (Intel Xeon)."]}